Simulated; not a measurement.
{"formula": "Fe5Co3", "space_group": "P4/mmm", "property": "magnetocrystalline anisotropy and orbital moments", "method": {"name": "r²SCAN with spin–orbit coupling, in the projected form, by second variation, summed by tetrahedra, without the spins' canting", "program": "dft", "known_error": "On 20 ferromagnetic metals in our tests, given their measured structures and orders, it had the measured easy direction for 16 and the anisotropy constant within a factor of two for 10, but another order can reverse its sign. r²SCAN has no unique form for spins that can tilt. On 60 random magnets with small cells, in the DFT code but with smearing, older PAW data and coarser k-meshes, the spin–orbit part in its multicollinear form, which we trust less, differed from the projected form's by a median of 21%, and had the other sign for 6."}, "notes": ["The anisotropy field is 2K/M, the magnetic hardness is √(K/μ₀M²), and the bound on the energy product is for a coercivity as large as that field.", "The anisotropy is for 0 K, and includes the dipolar energy. We haven't tested the orbital moments against measurements.", "An element's sites are numbered as they come in the structure.", "The remaining notes are on the crystal's structure and ground state.", "r²SCAN can give a metal moments that are too large, or that the real one lacks, and can choose the wrong order."], "values": {"anisotropy_constant_MJ_per_m3": 0.21, "anisotropy_energy_meV_per_magnetic_atom": 0.015, "easy_axis": "c", "direction_is_clear_of_the_k_point_error": true, "anisotropy_field_T": 0.22, "magnetic_hardness_parameter": 0.21, "bound_on_the_energy_product_kJ_per_m3": 384, "spin_magnetisation_T": 2.45, "orbital_moments_μB": {"spins along c": {"Fe1": 0.052, "Fe2": 0.051, "Co1": 0.066, "Co2": 0.068}, "spins along a": {"Fe1": 0.051, "Fe2": 0.051, "Co1": 0.066, "Co2": 0.066}}}, "structure": {"cell": {"a": 5.686, "c": 2.825}, "sites": [["Fe", "1a", 0, 0, 0], ["Fe", "4k", 0.2514, 0.2514, 0.5], ["Co", "1c", 0.5, 0.5, 0], ["Co", "2f", 0, 0.5, 0]], "relaxed_in": "r²SCAN", "starting_structure": "a calculated one from the Alexandria database"}, "ground_state": {"method": "r²SCAN", "program": "dft", "energy_above_hull_meV_per_atom": 0, "magnetic_order": "ferromagnetic"}, "notes_on_the_results": {"notes": ["Spin–orbit coupling is added to the collinear state by second variation. In r²SCAN the spin moments within atomic spheres are Fe1 2.67, Fe2 2.98, Co1 1.91, Co2 1.91 μB. The magnetic atoms are taken to be those of Fe1, Fe2, Co1 and Co2.", "The easy axis is c. Spins at right angles to it, along a, cost 0.0150 meV per magnetic atom more, so K = 0.210 MJ/m³, to within about 0.014 from the k-points and how they are summed.", "In meV per magnetic atom, the energy along a less that along c is made of +0.0154 from spin–orbit coupling in second variation with smearing, −0.0009 from removing the smearing and +0.0004 from the dipolar fields between the atoms (without a sample's shape). Half the change in each element's spin–orbit energy is Fe +0.0070, Co +0.0079. That splits what two elements cause together equally between them, and would add up to the first part if second order were exact.", "Orbital moments are means over a site's atoms, projected on orthogonalised (Löwdin) atomic orbitals, in second variation, and positive where parallel to the atom's spin.", "The dipolar part is summed over the spin density of the run without spin–orbit coupling. It leaves out each atom's field on itself, taking an atom to be all the points that lie nearest to it.", "In its projected form, r²SCAN sees the spin density only along the direction that is being tested, so a tilt of the spins away from that direction has no exchange field. Symmetry lets the spins cant when they lie along some of these directions. The projected form leaves out the energy of that canting, which can exceed the whole anisotropy, and reverse its sign.", "The finest k-mesh has 4,000 points. The directions' energies are summed on it by tetrahedra, which have no smearing but converge more slowly with the k-mesh. The density, the spin and orbital moments and the elements' shares have a Gaussian smearing of 0.1 eV. The PAW data and the cutoff, of 561 eV, are the defaults of the DFT code."]}, "run_times": {"this_property": ["r²SCAN single point (8 atoms, 500 k-points, spin-polarised): 14 s on 4 vCPUs (Intel Xeon).", "NumPy and SciPy, dipolar sum over the spin density: 2 s on 4 vCPUs (Intel Xeon).", "r²SCAN single point with force-theorem magnetic anisotropy, continued from the converged state (8 atoms, 500 k-points, 4,000-point k-mesh for the non-self-consistent bands, spin-polarised): 3.0 min on 4 vCPUs (Intel Xeon).", "Together these used 13 vCPU-minutes."]}}